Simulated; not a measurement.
{"formula": "Cd2Sn2AsP3", "space_group": "C2", "property": "point defect", "of": {"defect": "P vacancy", "site": ["P", "4c", 0.2505, 0.2596, 0.7409]}, "method": {"name": "DD-RSH-CAM supercell at one k-point, with the atoms held where r²SCAN+rVV10 left them after a search in PBEsol, and corrected for its size", "program": "VASP 6.6.1, with our DFT code for the band gap and the permittivities, and pydefect 0.10.1 for the correction", "known_error": "Seven anion vacancies' levels were 0.2 eV from measured ones on average."}, "notes": ["Charges from +3 to −3 were calculated, in a supercell of 48 atoms whose images lie 11.1 Å apart. There, at one mean-value k-point, away from Γ, VASP relaxed 19 defect structures with PBEsol, and then, with r²SCAN+rVV10, the best at each charge that the defect held. A relaxation stops, often at its first step in the second functional, once it is predicted to gain under 4 meV more in the first or 8 meV in the second, and that gain is counted. One that runs out of steps may have up to 50 meV left. The size correction (after Kumagai and Oba) uses a static permittivity of 13.9 to 14.3 by axis. Of two sites it is on the one that is lowest at a charge of +3, by 0.24 eV in PBEsol. Its other charges were started only there, and on another site its levels may differ."], "caution": "Some of these results are doubtful; see the notes after them.", "structure": {"cell": {"a": 13.079, "b": 5.939, "c": 5.977, "beta": 116.97}, "sites": [["Cd", "4c", 0.1297, 0, 0.8697], ["Sn", "4c", 0.1256, 0.511, 0.3785], ["As", "2a", 0, 0.2561, 0], ["P", "2b", 0, 0.751, 0.5], ["P", "4c", 0.2505, 0.2596, 0.7409]], "relaxed_in": "r²SCAN+rVV10", "starting_structure": "a calculated one from the Open Quantum Materials Database"}, "values": {"host_band_gap_eV": 1.0, "stable_charges": [1, 0, -1], "further_charges_may_be_stable": true, "transition_levels": [{"charges": "+1/0", "above_valence_band_eV": 0.55, "below_conduction_band_eV": 0.44}, {"charges": "0/-1", "above_valence_band_eV": 0.79, "below_conduction_band_eV": 0.21}]}, "ground_state": {"method": "r²SCAN+rVV10", "program": "our DFT code", "energy_above_hull_meV_per_atom": 2, "magnetic_order": "none"}, "notes_on_the_results": {"notes": ["VASP then ran DD-RSH-CAM on three of the defect's structures and on the perfect cell, with the atoms held. Those are the states that were stable in r²SCAN or might become so, and the hybrid hasn't tested any other charge. The valence-band top is the perfect cell's highest level, moved by r²SCAN's step from its k-point to the true top, and the gap of 1.0 eV is DD-RSH-CAM's by our DFT code. These values leave out spin–orbit coupling, which narrows the ground state's gap by 0.02 eV. DD-RSH-CAM's share of exact exchange falls from 100% at short range to 9% at long range, which is the inverse of the crystal's electronic permittivity, and is half way between at 0.4 Å.", "As the Fermi level rises through the gap, the defect's charge seems to go from +1 to 0, then −1. (+1/0) lies 0.55 eV above the valence-band top and 0.44 eV below the conduction-band bottom. (0/−1) lies 0.79 eV above the valence-band top and 0.21 eV below the conduction-band bottom.", "Counting from the valence-band top, the study from r²SCAN+rVV10's energies, in HSE06's gap of 1.0 eV, has (+1/0) at 0.47 eV; (0/−1) at 0.73 eV. That puts (+1/0) 0.50 eV and (0/−1) 0.24 eV below HSE06's conduction-band bottom. Not all of that study's levels are settled.", "At a charge of +1, its 2 nearest Sn (at first 2.52 Å away) move about 0.3 Å inwards, and its 2 nearest Cd (at first 2.57 Å away) move about 0.4 Å outwards. At a charge of 0, with one unpaired electron and 66% of the atoms' spin on two Sn, one As and one P, its 2 nearest Sn (at first 2.52 Å away) move about 0.35 Å inwards, and its 2 nearest Cd (at first 2.57 Å away) move about 0.35 Å outwards. At a charge of −1, its 2 nearest Sn (at first 2.52 Å away) move about 0.35 Å inwards, and its 2 nearest Cd (at first 2.57 Å away) move by up to 0.3 Å outwards and 0.6 Å inwards.", "The study in r²SCAN has these doubts, which the hybrid hasn't tested. A separate search, for the crystal's doping limits, found this defect lower, with a formation energy at the valence-band top of 1.90 eV at a charge of −1, though perhaps on another site. So a stable charge or a level may be missing or wrong here.", "The remaining notes are on the crystal's structure and ground state.", "At its size, the gap in r²SCAN+rVV10 is typically 20 to 40% too narrow, by our tests, and can be under half the real one."]}, "run_times": {"this_property": ["Our DFT code, r²SCAN DFPT permittivity and Born charges with their ground state (8 atoms, 200 k-points, further k-points of its own for the field's response): 2.1 min on 16 vCPUs (AMD EPYC).", "Our DFT code, RPA@r²SCAN dielectric matrix at one q-point with its ground state (8 atoms, 4 k-points, 863 empty bands, 150 eV screening cutoff): 13 s on 16 vCPUs (AMD EPYC).", "Our DFT code, DD-RSH-CAM single point (8 atoms, 75 k-points): 55 s on 16 vCPUs (AMD EPYC).", "Our DFT code, r²SCAN single point, 2 runs (8 atoms): 12 s (48 k-points) and 27 s (200 k-points) on 4 vCPUs.", "Our DFT code, r²SCAN single point with band energies, 2 runs (8 atoms, 128 k-points): 17 s (bands at 5 k-points) and 34 s (bands at 194 k-points) on 4 vCPUs (Intel Xeon 6975P-C).", "Our DFT code, HSE06 single point (8 atoms, 75 k-points): 68 s on 16 vCPUs (AMD EPYC).", "Our DFT code, r²SCAN single point with band energies (8 atoms, 5×5×5 k-mesh, bands at 4 k-points): 10 s on 4 vCPUs (Intel Xeon 6975P-C).", "Our DFT code, r²SCAN DFPT Γ-point phonons, permittivity and Born charges with their ground state (8 atoms, 200 k-points, further k-points of its own for the field's response): 20 min on 4 vCPUs (Intel Xeon Platinum 8259CL).", "pydefect, finite-size charge corrections, 22 runs: 2 to 4 s each on 4 vCPUs (AMD EPYC), summing to 79 s.", "Its runs, timed or not, include those on the perfect crystal, and the semilocal search for the defect's structures."]}}